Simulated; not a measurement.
{"series": "Ge in conducting nitrides, on a non-metal's site", "what_changes": "the host", "about": "These values are gathered from the members' own records, and the series may have further members that aren't given here. A pair of members is compared in the methods that have both. The methods disagree on it if two put it in opposite orders, each by more than any stated margin, and it's otherwise too close to tell if one is within that margin. Signs are counted likewise. A percentage is null where the mean size is within the margin. Agreement between methods doesn't show that they're right.", "quantities": [{"quantity": "the solution energy from the guest's element, with the replaced atom going to its own pure element, in eV", "methods_and_checks": ["Calculated in the DFT code at 0 K, at r²SCAN's structures, which began from a learned potential's search. The other methods are single points. These solution energies haven't been checked against measurements."], "members": [{"member": "Ti₂AlN (N site)", "r²SCAN": 6.48, "PBEsol": 6.35, "RPBE": 5.63, "optB86b-vdW": 6.31}, {"member": "Ti₂N (N site)", "r²SCAN": 6.04, "PBEsol": 6.14, "RPBE": 5.29, "optB86b-vdW": 6.11}, {"member": "ordered Ti₂CN (C site)", "r²SCAN": 4.99, "PBEsol": 4.48, "RPBE": 4.62, "optB86b-vdW": 4.59}, {"member": "ordered Ti₂CN (N site)", "r²SCAN": 6.62, "PBEsol": 6.32, "RPBE": 5.7, "optB86b-vdW": 6.36}, {"member": "V₂N (N site)", "r²SCAN": 6.37, "PBEsol": 6.6, "RPBE": 5.69, "optB86b-vdW": 6.44}, {"member": "hexagonal VN (N site)", "r²SCAN": 7.94, "PBEsol": 7.71, "RPBE": 6.88, "optB86b-vdW": 7.65}, {"member": "ZrN (N site)", "r²SCAN": 6.03, "PBEsol": 6.05, "RPBE": 5.34, "optB86b-vdW": 6.05}, {"member": "Nb₂N (N site)", "r²SCAN": 5.43, "PBEsol": 5.66, "RPBE": 4.87, "optB86b-vdW": 5.6}, {"member": "Nb₄N₃ (N site)", "r²SCAN": 5.97, "PBEsol": 6.02, "RPBE": 5.27, "optB86b-vdW": 5.96}, {"member": "hexagonal NbN (N site)", "r²SCAN": 6.62, "PBEsol": 6.4, "RPBE": 5.74, "optB86b-vdW": 6.45}, {"member": "orthorhombic MoN (N site)", "note": "Its own record lists a doubt.", "r²SCAN": 5.29, "PBEsol": 5.12, "RPBE": 4.41, "optB86b-vdW": 5.12}, {"member": "tetragonal Mo₂N (N site)", "note": "Its own record lists a doubt.", "r²SCAN": 4.75, "PBEsol": 4.92, "RPBE": 4.05, "optB86b-vdW": 4.84}, {"member": "HfN (N site)", "r²SCAN": 6.34, "PBEsol": 6.35, "RPBE": 5.54, "optB86b-vdW": 6.34}, {"member": "Ta₂N (N site)", "r²SCAN": 6.13, "PBEsol": 6.26, "RPBE": 5.47, "optB86b-vdW": 6.19}, {"member": "Ta₄N₅ (N site)", "r²SCAN": 5.67, "PBEsol": 5.42, "RPBE": 4.9, "optB86b-vdW": 5.44}, {"member": "Ta₅N₆ (N site)", "note": "Its own record lists a doubt.", "r²SCAN": 5.34, "PBEsol": 5.08, "RPBE": 4.57, "optB86b-vdW": 5.11}, {"member": "ordered Ta₄N₃ (N site)", "note": "Its own record lists a doubt.", "r²SCAN": 6.23, "PBEsol": 6.28, "RPBE": 5.47, "optB86b-vdW": 6.19}, {"member": "ordered TiTaN₂ (N site)", "r²SCAN": 6.42, "PBEsol": 6.71, "RPBE": 5.76, "optB86b-vdW": 6.59}, {"member": "ε-TaN (N site)", "note": "Its own record lists a doubt.", "r²SCAN": 7.31, "PBEsol": 7.16, "RPBE": 6.43, "optB86b-vdW": 7.15}, {"member": "θ-TaN (N site)", "note": "Its own record lists a doubt.", "r²SCAN": 7.09, "PBEsol": 6.91, "RPBE": 6.15, "optB86b-vdW": 6.92}, {"member": "NbO-type WN (N site)", "r²SCAN": 4.97, "PBEsol": 4.74, "RPBE": 4.4, "optB86b-vdW": 4.94}, {"member": "tetragonal W₂N (N site)", "note": "Its own record lists a doubt.", "r²SCAN": 5.97, "PBEsol": 5.84, "RPBE": 5.04, "optB86b-vdW": 5.82}], "agreement": {"margin": 0.05, "all methods": {"on_each_member's_sign": {"agree": 22, "disagree": 0}, "on_each_pair's_order": {"agree": 203, "disagree": 11, "too_close_to_tell": 17}}, "PBEsol against r²SCAN": {"on_each_member's_sign": {"agree": 22, "disagree": 0}, "on_each_pair's_order": {"agree": 207, "disagree": 9, "too_close_to_tell": 15}, "mean_difference": -0.0673, "mean_absolute_difference_as_percent_of_the_mean_size": 3.0, "mean_absolute_difference_in_changes_between_members_as_percent_of_their_mean_size": 26.7}, "RPBE against r²SCAN": {"on_each_member's_sign": {"agree": 22, "disagree": 0}, "on_each_pair's_order": {"agree": 212, "disagree": 4, "too_close_to_tell": 15}, "mean_difference": -0.763, "mean_absolute_difference_as_percent_of_the_mean_size": 12.5, "mean_absolute_difference_in_changes_between_members_as_percent_of_their_mean_size": 19.3}, "optB86b-vdW against r²SCAN": {"on_each_member's_sign": {"agree": 22, "disagree": 0}, "on_each_pair's_order": {"agree": 212, "disagree": 7, "too_close_to_tell": 12}, "mean_difference": -0.0832, "mean_absolute_difference_as_percent_of_the_mean_size": 2.3, "mean_absolute_difference_in_changes_between_members_as_percent_of_their_mean_size": 20.2}}}, {"quantity": "the migration barrier of the guest and a vacancy as a pair, along the easiest direction, in eV", "methods_and_checks": ["Calculated in the DFT code at 0 K, at r²SCAN's structures, which began from a learned potential's search. The other methods are single points. In compounds, activation energies were on average 51% off the measured ones, and 9 of 10 were too high. That misses our mark for the values."], "members": [{"member": "hexagonal VN (N site)", "note": "Its own record lists a doubt.", "r²SCAN": 3.75, "PBEsol": 3.62, "RPBE": 3.42, "optB86b-vdW": 3.57}, {"member": "ZrN (N site)", "r²SCAN": 3.39, "PBEsol": 3.46, "RPBE": 3.19, "optB86b-vdW": 3.42}, {"member": "hexagonal NbN (N site)", "note": "Its own record lists a doubt.", "r²SCAN": 4.05, "PBEsol": 3.55, "RPBE": 3.51, "optB86b-vdW": 3.62}, {"member": "HfN (N site)", "r²SCAN": 3.59, "PBEsol": 3.69, "RPBE": 3.41, "optB86b-vdW": 3.62}, {"member": "ordered TiTaN₂ (N site)", "r²SCAN": 2.66, "PBEsol": 2.81, "RPBE": 2.53, "optB86b-vdW": 2.8}, {"member": "θ-TaN (N site)", "note": "Its own record lists a doubt.", "r²SCAN": 4.79, "PBEsol": 4.27, "RPBE": 4.18, "optB86b-vdW": 4.3}], "agreement": {"margin": 0.05, "all methods": {"on_each_member's_sign": {"agree": 6, "disagree": 0}, "on_each_pair's_order": {"agree": 12, "disagree": 3}}, "PBEsol against r²SCAN": {"on_each_member's_sign": {"agree": 6, "disagree": 0}, "on_each_pair's_order": {"agree": 12, "disagree": 3}, "mean_difference": -0.138, "mean_absolute_difference_as_percent_of_the_mean_size": 6.6, "mean_absolute_difference_in_changes_between_members_as_percent_of_their_mean_size": 41.8}, "RPBE against r²SCAN": {"on_each_member's_sign": {"agree": 6, "disagree": 0}, "on_each_pair's_order": {"agree": 14, "disagree": 0, "too_close_to_tell": 1}, "mean_difference": -0.332, "mean_absolute_difference_as_percent_of_the_mean_size": 9.0, "mean_absolute_difference_in_changes_between_members_as_percent_of_their_mean_size": 28.2}, "optB86b-vdW against r²SCAN": {"on_each_member's_sign": {"agree": 6, "disagree": 0}, "on_each_pair's_order": {"agree": 12, "disagree": 0, "too_close_to_tell": 3}, "mean_difference": -0.15, "mean_absolute_difference_as_percent_of_the_mean_size": 5.8, "mean_absolute_difference_in_changes_between_members_as_percent_of_their_mean_size": 37.1}}}, {"quantity": "the activation energy at a fixed concentration of vacancies, in eV", "methods_and_checks": ["Calculated in the DFT code at 0 K, at r²SCAN's structures, which began from a learned potential's search. The other methods are single points. In compounds, activation energies were on average 51% off the measured ones, and 9 of 10 were too high. That misses our mark for the values."], "members": [{"member": "hexagonal VN (N site)", "note": "Its own record lists a doubt.", "r²SCAN": 3.17, "PBEsol": 3.16, "RPBE": 2.91, "optB86b-vdW": 3.09}, {"member": "ZrN (N site)", "r²SCAN": 3.25, "PBEsol": 3.32, "RPBE": 3.06, "optB86b-vdW": 3.27}, {"member": "hexagonal NbN (N site)", "note": "Its own record lists a doubt.", "r²SCAN": 3.66, "PBEsol": 3.21, "RPBE": 3.17, "optB86b-vdW": 3.27}, {"member": "HfN (N site)", "r²SCAN": 3.38, "PBEsol": 3.49, "RPBE": 3.23, "optB86b-vdW": 3.41}, {"member": "ordered TiTaN₂ (N site)", "r²SCAN": 2.36, "PBEsol": 2.09, "RPBE": 2.07, "optB86b-vdW": 2.19}, {"member": "θ-TaN (N site)", "note": "Its own record lists a doubt.", "r²SCAN": 4.19, "PBEsol": 3.78, "RPBE": 3.69, "optB86b-vdW": 3.8}], "agreement": {"margin": 0.05, "all methods": {"on_each_member's_sign": {"agree": 6, "disagree": 0}, "on_each_pair's_order": {"agree": 12, "disagree": 2, "too_close_to_tell": 1}}, "PBEsol against r²SCAN": {"on_each_member's_sign": {"agree": 6, "disagree": 0}, "on_each_pair's_order": {"agree": 12, "disagree": 2, "too_close_to_tell": 1}, "mean_difference": -0.16, "mean_absolute_difference_as_percent_of_the_mean_size": 6.6, "mean_absolute_difference_in_changes_between_members_as_percent_of_their_mean_size": 41.9}, "RPBE against r²SCAN": {"on_each_member's_sign": {"agree": 6, "disagree": 0}, "on_each_pair's_order": {"agree": 14, "disagree": 1}, "mean_difference": -0.313, "mean_absolute_difference_as_percent_of_the_mean_size": 9.4, "mean_absolute_difference_in_changes_between_members_as_percent_of_their_mean_size": 24.9}, "optB86b-vdW against r²SCAN": {"on_each_member's_sign": {"agree": 6, "disagree": 0}, "on_each_pair's_order": {"agree": 13, "disagree": 1, "too_close_to_tell": 1}, "mean_difference": -0.163, "mean_absolute_difference_as_percent_of_the_mean_size": 5.4, "mean_absolute_difference_in_changes_between_members_as_percent_of_their_mean_size": 31.8}}}, {"quantity": "the binding energy of the lowest pair of the guest and a vacancy, positive where they attract, in eV", "methods_and_checks": ["Calculated in the DFT code at 0 K, at r²SCAN's structures, which began from a learned potential's search. The other methods are single points. In compounds, activation energies were on average 51% off the measured ones, and 9 of 10 were too high. That misses our mark for the values."], "members": [{"member": "hexagonal VN (N site)", "note": "Its own record lists a doubt.", "r²SCAN": 0.58, "PBEsol": 0.46, "RPBE": 0.51, "optB86b-vdW": 0.47}, {"member": "ZrN (N site)", "r²SCAN": 0.15, "PBEsol": 0.14, "RPBE": 0.13, "optB86b-vdW": 0.15}, {"member": "hexagonal NbN (N site)", "note": "Its own record lists a doubt.", "r²SCAN": 0.39, "PBEsol": 0.34, "RPBE": 0.34, "optB86b-vdW": 0.34}, {"member": "HfN (N site)", "r²SCAN": 0.21, "PBEsol": 0.2, "RPBE": 0.19, "optB86b-vdW": 0.21}, {"member": "ordered TiTaN₂ (N site)", "r²SCAN": 0.29, "PBEsol": 0.72, "RPBE": 0.46, "optB86b-vdW": 0.61}, {"member": "θ-TaN (N site)", "note": "Its own record lists a doubt.", "r²SCAN": 0.6, "PBEsol": 0.49, "RPBE": 0.49, "optB86b-vdW": 0.5}], "agreement": {"margin": 0.05, "all methods": {"on_each_member's_sign": {"agree": 6, "disagree": 0}, "on_each_pair's_order": {"agree": 11, "disagree": 3, "too_close_to_tell": 1}}, "PBEsol against r²SCAN": {"on_each_member's_sign": {"agree": 6, "disagree": 0}, "on_each_pair's_order": {"agree": 11, "disagree": 3, "too_close_to_tell": 1}, "mean_difference": 0.0217, "mean_absolute_difference_as_percent_of_the_mean_size": 32.9, "mean_absolute_difference_in_changes_between_members_as_percent_of_their_mean_size": 89.3}, "RPBE against r²SCAN": {"on_each_member's_sign": {"agree": 6, "disagree": 0}, "on_each_pair's_order": {"agree": 11, "disagree": 1, "too_close_to_tell": 3}, "mean_difference": -0.0167, "mean_absolute_difference_as_percent_of_the_mean_size": 19.8, "mean_absolute_difference_in_changes_between_members_as_percent_of_their_mean_size": 45.7}, "optB86b-vdW against r²SCAN": {"on_each_member's_sign": {"agree": 6, "disagree": 0}, "on_each_pair's_order": {"agree": 11, "disagree": 3, "too_close_to_tell": 1}, "mean_difference": 0.01, "mean_absolute_difference_as_percent_of_the_mean_size": 26.1, "mean_absolute_difference_in_changes_between_members_as_percent_of_their_mean_size": 72.3}}}]}